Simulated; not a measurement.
{"formula": "K4Cu2SbAs", "space_group": "Amm2", "property": "band gap", "method": {"name": "HSE06, without phonons or spin–orbit coupling, but for the values that name the coupling", "program": "dft", "known_error": "In our tests on 80 compounds of Cu or Ag, HSE06 missed the measured gap by 0.35 eV on average, and was usually too narrow."}, "notes": ["The change that spin–orbit coupling makes to the gap is from HSE06 made self-consistent with it.", "Coordinates of k are in the reciprocal axes of the conventional cell."], "structure": {"cell": {"a": 6.077, "b": 10.22, "c": 7.599}, "sites": [["K", "4d", 0, 0.1609, 0], ["K", "4e", 0.5, 0.1741, 0.3082], ["Cu", "4c", 0.2832, 0, 0.6721], ["Sb", "2a", 0, 0, 0.4326], ["As", "2b", 0.5, 0, 0.9217]], "relaxed_in": "r²SCAN+rVV10", "starting_structure": "a calculated one from the Open Quantum Materials Database"}, "values": {"band_gap_eV": 1.74, "gap_type": "indirect", "valence_top_at": "zone-boundary point k = (0.5, 0.5, 0.5)", "conduction_bottom_at": "Γ", "least_direct_gap_eV": 1.9, "least_direct_gap_at": "Γ", "band_gap_with_spin_orbit_eV": 1.72, "least_direct_gap_with_spin_orbit_eV": 1.88}, "ground_state": {"method": "r²SCAN+rVV10", "program": "dft", "energy_above_hull_meV_per_atom": 12, "band_gap_eV": 1.28, "band_gap_with_spin_orbit_eV": 1.27, "magnetic_order": "none"}, "run_times": {"this_property": ["HSE06 single point with band energies, 2 runs (8 atoms): 15 s (3×3×3 k-mesh, bands at 2 k-points) and 21 s (105 k-points, bands at 5 k-points) on 16 vCPUs.", "HSE06+SOC single point with band energies (8 atoms, 3×3×3 k-mesh, bands at 2 k-points): 2.2 min on 16 vCPUs (Intel Xeon).", "Together these used 45 vCPU-minutes."]}}